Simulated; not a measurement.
{"material": "A free film of β (C2/m) Ga2O3 with (100) faces, 2 layers of cations thick, at its crystal's own lattice, bare", "series": ["A free film of β (C2/m) Ga2O3 with (100) faces, at its crystal's own lattice, bare. What changes is the thickness."], "method": "Plane-wave PAW DFT in VASP 6.6.1, with static nuclei and a 600 eV cutoff, on a neutral periodic film of Ga4O6 with 14 Å of vacuum and a dipole correction. It was cut from the crystal's r²SCAN+rVV10 structure (indexed on a cell of 12.246, 3.042 and 5.813 Å at 90.0°, 103.8° and 90.0°), with a face of 3.042 × 5.813 Å at 90.0°. Energies are on a 3×3 k-mesh that is shifted off Γ. Levels are on a 6×4 one with Γ, which can miss a band's edge, and so are HSE06's energies, as differences from r²SCAN+rVV10's. One-shot HSE06 is HSE06's energy and levels on r²SCAN+rVV10's orbitals, without self-consistency. There is no vibrational energy, substrate or electrode. The learned potential PET-MAD, with an electrostatic term of ours, relaxed 288 arrangements of a face on 2 cuts between the layers of cations, with the inside held, and then 10 whole films. It also relaxed 1 start made from the forms that like films take at another thickness or strain, in a smaller cell or in a like compound. With steps from PET-MAD, r²SCAN+rVV10 relaxed 1 structure. No larger cell was searched, and no other phase unless this film or a like one fell into it. Every atom was free, with no symmetry. The other functionals' values are single points on that structure and on its crystal's. By our own marks, a film keeps its phase if at most a twentieth of its middle layers' bonds break, as few are new, and as vectors they lie within 0.35 Å of the crystal's on average. A bond that moves by over 1.2 Å counts as broken.", "known_errors": ["r²SCAN+rVV10's bare surface energies, as means over Wulff shapes, against 17 measured on oxides, nearly all by calorimetry on powders: 28% off on average (our mark is 25%), and 7 are too large in size; the changes between them are 79% off (mark 50%), and 37 of 49 go the right way. This missed our marks. The measurements disagree too: monoclinic ZrO2 has 3.45 J/m² by its heat of solution (Radha et al., 2009), and 1.93 by that of adsorbing water (Drazin and Castro, 2015).", "r²SCAN+rVV10's shifts of the outer atoms, against 18 from diffraction on TiO2, Al2O3, MgO and ZnO: 64% off on average (our mark is 40%), and 12 are too large in size; 16 of 18 have the right sign. This missed our marks.", "The crystals' ionisation energies in HSE06, one-shot or self-consistent, against 9 from photoemission on oxides and GaN: 7% off on average (our mark is 10%), and 3 are too large in size; the changes between them are 71% off (mark 50%), and 24 of 27 go the right way. This missed our marks.", "A search with twice the effort, from another seed, found a lower form, by over 0.02 J/m², in 0 of 40 bare films that keep their phase. The largest gain was 0.00 J/m², or 0% of their mean surface energy.", "The records give the forms so found, but a film with no such start may have missed as much.", "In PBEsol, Quantum ESPRESSO's energies for each area differ from VASP's by 1.1% on average, in 82 of our bare films.", "On average over the 11 of our bare Ga2O3 films that had both, one-shot HSE06 differs from self-consistent HSE06 by 0.3% in the energy for each area, +0.09 eV (+1.2%) in the ionisation energy and +0.02 eV (+0.5%) in the gap."], "thickness_at_the_crystal's_density_nm": 0.59, "r²SCAN+rVV10_phase": "Of the 12 bonds that its middle has as cut, it has broken 0, and it has made 0 new. As vectors they lie 0.13 Å from the crystal's. The coordination there is 4.5. So it keeps its phase.", "energies": {"about": "The film's energy over that of its crystal, for the area of its two faces, so it's their mean.", "surface_energy_J_per_m2": {"r²SCAN+rVV10": 0.836, "r²SCAN": 0.628, "PBEsol": 0.547, "LDA": 0.739, "one-shot HSE06": 0.489, "HSE06": 0.488, "spread_as_percent_of_the_main_value": 42}, "the_compound's_usual_phase": "β (C2/m)", "the_film's_energy_over_that_phase's_crystal_meV_per_cation": {"r²SCAN+rVV10": 461.5, "r²SCAN": 346.5, "PBEsol": 301.8, "LDA": 408.0, "one-shot HSE06": 269.7, "HSE06": 269.5}}, "r²SCAN+rVV10_stress": {"about": "The film's stress beyond its crystal's, as the mean of its two faces. It's positive where a face would shrink, and x is along the cell's first axis.", "surface_stress_N_per_m": {"xx": 3.43, "yy": 1.95, "xy": 0.0}}, "levels_eV": {"the_top's_vacuum_over_the_bottom's": {"r²SCAN+rVV10": 0.0, "r²SCAN": 0.0, "PBEsol": 0.0, "LDA": 0.0, "HSE06": 0.0}, "about_the_edges": "Against the vacuum beside each face. The film's own edges are its last filled and first empty levels, wherever in the film they lie. The crystal's edges are those of the bulk, placed by the mean potential at the middle layers' cations, so they leave out surface states and confinement.", "the_film's_own_edges": {"r²SCAN+rVV10": {"top": {"ionisation_energy": 7.36, "electron_affinity": 4.5}, "bottom": {"ionisation_energy": 7.36, "electron_affinity": 4.5}, "gap": 2.86}, "one-shot HSE06": {"top": {"ionisation_energy": 8.18, "electron_affinity": 4.2}, "bottom": {"ionisation_energy": 8.18, "electron_affinity": 4.2}, "gap": 3.99}, "HSE06": {"top": {"ionisation_energy": 8.1, "electron_affinity": 4.1}, "bottom": {"ionisation_energy": 8.1, "electron_affinity": 4.1}, "gap": 4.0}}, "the_crystal's_edges": {"r²SCAN+rVV10": {"top": {"ionisation_energy": 7.4, "electron_affinity": 4.46}, "bottom": {"ionisation_energy": 7.4, "electron_affinity": 4.46}, "gap": 2.94}, "one-shot HSE06": {"top": {"ionisation_energy": 8.24, "electron_affinity": 4.12}, "bottom": {"ionisation_energy": 8.24, "electron_affinity": 4.12}, "gap": 4.12}, "HSE06": {"top": {"ionisation_energy": 8.17, "electron_affinity": 4.01}, "bottom": {"ionisation_energy": 8.17, "electron_affinity": 4.01}, "gap": 4.16}}}, "r²SCAN+rVV10_structure": {"about": "Coordinations are Hoppe's effective ones, with their weighted bond lengths. An anion's charge is Bader's, with its hydrogens'. A face's anions are those down to 1.2 Å under its outer layer of cations.", "space_group_within_0.05_A": "Pmma", "its_cut_leaves_two_like_faces": true, "the_crystal": {"coordination": 4.9, "bond_A": 1.931, "bader_charge_e": 1.95, "anions": ["4 O on 3 cations at 1.89 Å, -1.30 e", "2 O on 4 cations at 2.01 Å, -1.31 e"]}, "layers_of_cations_from_the_top": {"coordination": [4.5, 4.5], "bond_A": [1.917, 1.917], "bader_charge_e": [1.93, 1.93]}, "spacings_between_them_A": [2.961], "their_changes_from_the_crystal's_percent": [-0.4], "each_face's_anions_and_any_foreign_ones_inside": {"top": ["2 O on 3 cations at 1.94 Å, -1.27 e"], "bottom": ["2 O on 3 cations at 1.94 Å, -1.27 e"]}, "cell_A": [[3.042, 0.0, 0.0], [0.0, 5.813, 0.0], [0.0, 0.0, 18.1]], "fractional_positions": {"O": "0.4893 0.7816 0.6129; 0.4893 0.2090 0.6129; 0.9894 0.4955 0.5094; 0.9894 0.9955 0.4906; 0.4893 0.7093 0.3871; 0.4893 0.2818 0.3871", "Ga": "0.9891 0.9953 0.5960; 0.4894 0.4953 0.5676; 0.4894 0.9955 0.4324; 0.9892 0.4955 0.4040"}}, "run_times": ["a crystal's r²SCAN+rVV10 relaxation in VASP, with steps from PET-MAD, 2 runs (10 atoms): 616 to 629 s each on 16 vCPUs (AMD EPYC).", "a search of the faces with the learned potential PET-MAD, 2 runs (10 atoms): 77 to 123 s each on 16 vCPUs (AMD EPYC).", "a film's r²SCAN+rVV10 relaxation in VASP, with steps from PET-MAD (10 atoms): 271 s on 8 vCPUs (Intel Xeon).", "relaxations with the learned potential PET-MAD (10 atoms): 29 s on 8 vCPUs (AMD EPYC).", "a film's single points in VASP, in r²SCAN+rVV10, r²SCAN, PBEsol and the LDA, with Bader's charges by critic2 (10 atoms): 569 s on 8 vCPUs (AMD EPYC).", "a film's one-shot HSE06 single point in VASP, after one in r²SCAN+rVV10 (10 atoms): 162 s on 16 vCPUs (Intel Xeon).", "a film's HSE06 single point in VASP, after one in r²SCAN+rVV10 (10 atoms): 1,354 s on 16 vCPUs (Intel Xeon).", "a crystal's single points in VASP, in r²SCAN+rVV10, r²SCAN, PBEsol and the LDA, with Bader's charges by critic2 (10 atoms): 304 s on 8 vCPUs (AMD EPYC).", "a crystal's one-shot HSE06 single point in VASP, after one in r²SCAN+rVV10, 2 runs (10 atoms): 387 to 464 s each on 16 vCPUs (AMD EPYC).", "a crystal's HSE06 single point in VASP, after one in r²SCAN+rVV10, 2 runs (10 atoms): 4,086 to 6,124 s each on 32 vCPUs (AMD EPYC).", "a crystal's single points in VASP, in r²SCAN+rVV10, r²SCAN, PBEsol and the LDA, with Bader's charges by critic2 (10 atoms): 281 s on 16 vCPUs (Intel Xeon)."]}